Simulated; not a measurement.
{"formula": "V3Ga", "space_group": "Pm-3n", "property": "phonon-limited electrical resistivity", "method": {"name": "An attempt at harmonic phonons and their coupling to the electrons by linear response in r²SCAN, without spin–orbit coupling", "program": "dft", "known_error": "In our tests, several metals that have been made had an imaginary phonon in PBEsol, and of the 48 that didn't, three had one in r²SCAN."}, "notes": ["The run wasn't on the structure given, but on the one to which it relaxes again in r²SCAN without moments.", "The remaining notes are on the crystal's structure and ground state.", "A real form can lie above another if it is made at high pressure or temperature. DFT can also misrank two forms, as r²SCAN puts rutile above anatase, and hcp Co above bcc.", "r²SCAN can give a metal moments that are too large, or that the real one lacks, and can choose the wrong order."], "caution": "The crystal's structure or ground state is in some doubt; see the notes after the results.", "structure": {"cell": {"a": 4.815}, "sites": [["V", "6c", 0.25, 0, 0.5], ["Ga", "2a", 0, 0, 0]], "relaxed_in": "r²SCAN", "starting_structure": "a calculated one from the Materials Project"}, "values": {"resistivity_300K_microohm_cm": null}, "ground_state": {"method": "r²SCAN", "program": "dft", "energy_above_hull_meV_per_atom": 29, "magnetic_order": "antiferromagnetic"}, "notes_on_the_results": {"notes": ["No value is given. The ground state has moments, which a run in PBEsol didn't keep, and this calculation is of the crystal without them.", "In r²SCAN it has an imaginary harmonic phonon, of 7.2i meV at q = (0.5, 0.5, 0) in the reciprocal axes of the cell that is given. The crystal may distort, or be held by its atoms' own motion, or the functional may be wrong. In that phonon, V has 86% of the atoms' mean square displacement and Ga 14%. Of the mean square motion between V and its nearest neighbours (V), nearly all is along the bonds. There were 2 runs, in which the phonons' mesh, the k-points and the Fermi surface's mesh stood for supercells of the following widths. At 14, 29 and 86 Å, some phonons came out imaginary between the calculated wavevectors. At 16, 33 and 99 Å, a calculated phonon was imaginary, at 7.2i meV.", "The remaining notes are on the crystal's structure and ground state.", "The crystal lies 29 meV per atom above another structure of this formula, one from our own calculations in space group Fm-3m.", "In its magnetic order, a distortion strains the crystal by up to 0.8% and shifts atoms by up to 0.05 Å, which is averaged out in the structure that is given."]}, "run_times": {"this_property": ["r²SCAN single point, 2 runs (8 atoms): 4 s (5×5×5 k-mesh) and 7 s (864 k-points) on 4 vCPUs (Intel Xeon).", "r²SCAN relaxation (8 atoms, 500 k-points, 5 steps): 8 s on 4 vCPUs (Intel Xeon).", "r²SCAN DFPT electron–phonon coupling with its ground state, Boltzmann resistivity and Eliashberg equations, completed despite an imaginary phonon (8 atoms, 6×6×6 k-mesh, 3×3×3 q-mesh, 18×18×18 fine k- and q-mesh): 4.7 min on 16 vCPUs (AMD EPYC).", "r²SCAN DFPT electron–phonon coupling with its ground state, Boltzmann resistivity and Eliashberg equations, stopped early after an imaginary phonon (8 atoms, 256 k-points, 32-point q-mesh): 49 s on 60 vCPUs (AMD EPYC).", "Together these used 2.1 vCPU-hours."]}}